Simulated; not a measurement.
{"formula": "Cs2ZrI6", "space_group": "Fm-3m", "property": "relaxed structure and formation energy", "method": {"name": "r²SCAN+rVV10", "program": "our DFT code"}, "notes": ["A learned potential took the relaxation's first steps, and DFT finished it. No distortion of lower symmetry was looked for, except any that an order of spins or orbitals brings, so the crystal may be unstable against one.", "The values with spin–orbit coupling rest on a further run, with no atom moved. All the others leave it out. In our tests on six compounds, our DFT code and VASP differed by 0.01 eV per atom on average in the coupling's effect on the formation energy.", "The hull is built from a list of measured and predicted phases of these elements, in the same method. Most of those were relaxed by a learned potential and then loosely by DFT, which in a few left the potential's cell as it was.", "In our tests the cohesive energies of 22 transition metals missed by 0.4 eV per atom on average, and a compound carries its elements' errors in proportion.", "The formation energy is relative to bcc Cs, ω-Zr (lower in r²SCAN+rVV10 than its usual form) and solid I₂.", "Our list of phases has no other structure of this formula, so none was compared.", "The relaxed crystal is itself among the listed phases, one from the Materials Project.", "The gap of a halide in r²SCAN+rVV10 is typically 25 to 35% too narrow, by our tests.", "With spin–orbit coupling a gap in r²SCAN+rVV10 is usually too narrow, so it needn't be nearer the real one than the gap without."], "structure": {"cell": {"a": 11.603}, "sites": [["Cs", "8c", 0.25, 0.25, 0.25], ["Zr", "4a", 0, 0, 0], ["I", "24e", 0.2469, 0, 0]], "relaxed_in": "r²SCAN+rVV10", "before_relaxation": {"source": "a calculated one from the Materials Project", "space_group": "Fm-3m", "cell": {"a": 11.786}, "sites": [["Cs", "8c", 0.25, 0.25, 0.25], ["Zr", "4a", 0, 0, 0], ["I", "24e", 0.2441, 0, 0]]}}, "values": {"formation_energy_eV_per_atom": -1.473, "energy_above_hull_meV_per_atom": 0, "cohesive_energy_eV_per_atom": 3.28, "band_gap_eV": 2.01, "gap_is_direct": false, "least_direct_gap_eV": 2.03, "density_g_per_cm3": 4.76, "volume_Å3_per_atom": 43.39, "magnetic_order": "none", "formation_energy_with_spin_orbit_eV_per_atom": -1.458, "band_gap_with_spin_orbit_eV": 1.83, "least_direct_gap_with_spin_orbit_eV": 1.83, "dimensions_of_bonding": 3, "is_polar": false, "nearest_neighbours_Å": {"Zr–I": 2.86, "Cs–I": 4.1}, "neighbours": {"Cs": "12 I at 4.10 Å [CsI₁₂ cuboctahedron]", "Zr": "6 I at 2.86 Å [ZrI₆ octahedron]", "I": "1 Zr at 2.86 Å and 4 Cs at 4.10 Å"}, "lowest_mixture_of_other_formulas": [{"formula": "ZrI4", "space_group": "P2/c", "share_of_atoms": 0.556, "formation_energy_eV_per_atom": -1.061, "structure_is_from": "the Materials Project"}, {"formula": "CsI", "space_group": "Pm-3m", "share_of_atoms": 0.444, "formation_energy_eV_per_atom": -1.802, "structure_is_from": "the Materials Project"}], "energy_above_that_mixture_meV_per_atom": -83}, "notes_on_the_results": {"notes": ["No moments survive from a start with parallel spins.", "The band gap is indirect, from Γ to X. The least direct gap lies at X."], "on_the_method": {"known_error": "On compounds with a large volume per atom in our tests, it missed measured formation enthalpies by 0.06 eV per atom and volumes by 1.7% on average. Its competing phases and elements may have used any of our builds. Put on one zero, their energies agreed within 0.13 meV per atom in nine of ten, but about one magnetic run in fifty ended in another state."}}, "run_times": {"relaxation_and_ground_state": ["Our DFT code, r²SCAN+rVV10 single point, 2 runs (9 atoms): 8 s (16 k-points) and 13 s (3×3×3 k-mesh, spin-polarised) on 4 vCPUs (Intel Xeon).", "Our DFT code, r²SCAN+rVV10 relaxation (9 atoms, 3×3×3 k-mesh, 5 steps): 18 s on 4 vCPUs (Intel Xeon).", "Our DFT code, r²SCAN+rVV10 relaxation (9 atoms, 5×5×5 k-mesh, 2 steps): 6 s on 16 vCPUs (Intel Xeon).", "Our DFT code, r²SCAN+rVV10 single point with band energies, 2 runs (9 atoms, 3×3×3 k-mesh): 13 s (bands at 11 k-points) and 14 s (bands at 22 k-points) on 4 vCPUs (Intel Xeon).", "Our DFT code, r²SCAN+rVV10+SOC single point with band energies, 2 runs (9 atoms, 16 k-points): 9 s (with a search for the band edges over many further k-points) and 16 s (bands at 9 k-points) on 16 vCPUs (Intel Xeon).", "Together these used 13 vCPU-minutes."]}}